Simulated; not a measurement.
{"formula": "RbAg2IrCl6", "space_group": "R-3", "property": "Bader charges", "method": {"name": "r²SCAN+rVV10, with Bader's analysis of the density", "program": "our DFT code", "known_error": "In our tests on over 100 crystals, our DFT code's and VASP's mean charges of an element differed by 0.01 e in the median, and by about 0.3 e at most, in perchlorates, where our DFT code's match a calculation with all the electrons."}, "notes": ["A Bader charge is not an oxidation state: in a salt it's usually smaller, and in an alloy it also counts how the atoms share the space.", "Our own script averages the atoms' charges, and gives any maximum of the density on a bond between two like atoms of a non-metal or metalloid to those atoms.", "The values leave out spin–orbit coupling.", "The remaining notes are on the crystal's structure and ground state.", "r²SCAN+rVV10 puts Cu's and Ag's filled d levels too high, so such a compound's gap is typically 1 to 2 eV too narrow, and can close."], "values": {"mean_charges_e": {"Rb": 0.88, "Ag": 0.59, "Ir": 1.07, "Cl": -0.52}, "mean_basin_volumes_Å3": {"Rb": 28.2, "Ag": 19.9, "Ir": 14.7, "Cl": 27.6}}, "structure": {"cell": {"a": 6.661, "c": 21.609}, "sites": [["Rb", "3a", 0, 0, 0], ["Ag", "6c", 0, 0, 0.1753], ["Ir", "3b", 0, 0, 0.5], ["Cl", "18f", 0.0041, 0.2897, 0.563]], "relaxed_in": "r²SCAN+rVV10", "starting_structure": "a calculated one from the Alexandria database"}, "ground_state": {"method": "r²SCAN+rVV10", "program": "our DFT code", "energy_above_hull_meV_per_atom": 37, "magnetic_order": "none"}, "notes_on_the_results": {"notes": ["The basins leave out 10% of the cell, where the density is under 0.001 electrons per bohr³."]}, "run_times": {"this_property": ["Our DFT code, r²SCAN+rVV10 single point with Bader charges (10 atoms, 196 k-points): 10 s on 16 vCPUs (Intel Xeon)."]}}